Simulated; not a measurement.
{"formula": "Ge3F8", "space_group": "P2_1/c", "property": "point defect", "of": {"defect": "O on F's site", "site": ["F", "4e", 0.0159, 0.5602, 0.3623]}, "method": {"name": "HSE06 supercell at one k-point, with the atoms held where r²SCAN+rVV10 left them after a search in PBEsol, and corrected for its size", "program": "VASP 6.6.1, with our DFT code for the band gap and the permittivities, and pydefect 0.10.1 for the correction", "known_error": "Only two deep acceptors' levels were checked, which were 0.06 and 0.13 eV deeper than measured; it binds localised holes less deeply than our study in r²SCAN, by up to 2 eV in the widest gaps."}, "notes": ["Charges from +1 to −1 were calculated, in a supercell of 88 atoms whose images lie 10.1 Å apart. There, at one mean-value k-point, away from Γ, VASP relaxed twelve defect structures with PBEsol, and then, with r²SCAN+rVV10, the best at each charge that the defect held. A relaxation stops, often at its first step in the second functional, once it is predicted to gain under 4 meV more in the first or 8 meV in the second, and that gain is counted. One that runs out of steps may have up to 50 meV left. The size correction (after Kumagai and Oba) uses a static permittivity of 6 to 34 by axis. Of three sites it is on the one that is lowest at a charge of −1, by 0.05 and 0.16 eV in PBEsol. Its other charges were started only there, and on another site its levels may differ. Of the four sites that F has, only three were calculated.", "Only the nearest neighbours are listed, so longer bonds may be left out.", "The remaining notes are on the crystal's structure and ground state.", "The gap of a halide in r²SCAN+rVV10 is typically 25 to 35% too narrow, by our tests."], "caution": "Some of these results are doubtful; see the notes after them.", "values": {"host_band_gap_eV": 5.88, "stable_charges": [1, -1], "transition_levels": [{"charges": "+1/-1", "above_valence_band_eV": 2.01, "below_conduction_band_eV": 3.87}]}, "structure": {"cell": {"a": 4.86, "b": 5.038, "c": 12.606, "beta": 111.89}, "sites": [["Ge", "2a", 0, 0, 0], ["Ge", "4e", 0.3748, 0.0926, 0.3317], ["F", "4e", 0.0159, 0.5602, 0.3623], ["F", "4e", 0.219, 0.6952, 0.0584], ["F", "4e", 0.3317, 0.1867, 0.0375], ["F", "4e", 0.4127, 0.0799, 0.752]], "relaxed_in": "r²SCAN+rVV10", "starting_structure": "a calculated one from the Materials Project"}, "ground_state": {"method": "r²SCAN+rVV10", "program": "our DFT code", "energy_above_hull_meV_per_atom": 0, "magnetic_order": "none"}, "notes_on_the_results": {"notes": ["VASP then ran HSE06 on three of the defect's structures and on the perfect cell, with the atoms held. Those are the states that were stable in r²SCAN or might become so, and the hybrid hasn't tested any other charge. The valence-band top is the perfect cell's highest level, moved by r²SCAN's step from its k-point to the true top, and the gap of 5.9 eV is HSE06's by our DFT code.", "As the Fermi level rises through the gap, the defect's charge goes from +1 to −1. (+1/−1) lies 2.01 eV above the valence-band top and 3.87 eV below the conduction-band bottom. It takes more than one electron at once (negative U), and there the charge 0 lies 0.42 eV higher.", "Counting from the valence-band top, the study from r²SCAN+rVV10's energies, in the same gap, has (+1/0) unsettled at 1.34 eV; (0/−1) at 2.37 eV. That study's energy at a charge of 0 isn't plain r²SCAN's, whose self-interaction tends to spread a carrier. The trapped hole's energy is taken from its orbital, as calculated in the same structure without that carrier.", "At a charge of −1, it has 2 Ge at 1.82 to 1.91 Å, where F had 1 Ge at 1.79 Å, and lies 0.4 Å off the site. At a charge of +1, it has 2 Ge at 1.75 to 1.87 Å, where F had 1 Ge at 1.79 Å, and lies 0.4 Å off the site, and one Ge atom has moved 1.3 Å off its site.", "With self-interaction taken out, the study in r²SCAN traps a hole 2.37 eV from the valence-band top, at a charge of 0. Methods can differ by half an eV or more on such a carrier, even on one structure.", "HSE06 often makes so wide a gap too narrow, by a few tenths of an eV or, in the widest, by over 2 eV, so levels may lie further from one edge or both than is given, and one just inside the true gap may be missed."]}, "run_times": {"this_property": ["Our DFT code, r²SCAN single point (22 atoms, 32 k-points): 11 s on 4 vCPUs (AMD EPYC).", "Our DFT code, r²SCAN single point (22 atoms, 128 k-points): 10 s on 16 vCPUs (AMD EPYC).", "Our DFT code, r²SCAN single point with band energies, 3 runs (22 atoms, 32 k-points): from 8 s (bands at 27 k-points) to 13 s (bands at 91 k-points) on 16 vCPUs (AMD EPYC), summing to 31 s.", "Our DFT code, HSE06 single point with band energies (22 atoms, 18 k-points, bands at 3 k-points): 80 s on 16 vCPUs (AMD EPYC).", "Our DFT code, r²SCAN single point with band energies (22 atoms, 64 k-points, bands at 4 k-points): 3 s on one H100 GPU.", "Our DFT code, r²SCAN DFPT Γ-point phonons, permittivity and Born charges with their ground state (22 atoms, 32 k-points, further k-points of its own for the field's response): 2.0 min on 16 vCPUs (Intel Xeon).", "pydefect, finite-size charge corrections, 26 runs: 2 to 4 s each on 4 vCPUs (Intel Xeon), summing to 61 s.", "Its runs, timed or not, include those on the perfect crystal, and the semilocal search for the defect's structures."]}}